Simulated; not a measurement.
{"title": "Ga(CH₃)₃(g) → Ga(CH₃)₂* + CH₃*, at two bonded surface atoms (bare Ga and bare N) on GaN(10-10)", "sort": "dissociative adsorption", "process": "epitaxy on GaN from the vapour, or its doping, pretreatment or contamination", "equation": "Ga(CH₃)₃(g) → Ga(CH₃)₂* + CH₃*", "surface": "GaN(10-10): the unreconstructed m-plane. It is clean. The site is two bonded surface atoms (Ga and N), which are bare. In the equation, * marks a group on the surface.", "molecules": ["trimethylgallium"], "series": [{"series": "dissociative adsorption, as the face changes (reaction: Ga(CH₃)₃(g) → Ga(CH₃)₂* + CH₃*; crystal: GaN; cover of the other sites: none)", "what_changes": "the face", "here": "(10-10), at two bonded surface atoms (bare Ga and bare N)"}, {"series": "dissociative adsorption, as the reaction changes (crystal: GaN; face: (10-10); cover of the other sites: none; at two bonded surface atoms (bare Ga and bare N))", "what_changes": "the reaction", "here": "Ga(CH₃)₃(g) → Ga(CH₃)₂* + CH₃*"}, {"series": "dissociative adsorption, as the crystal changes (reaction: Ga(CH₃)₃(g) → Ga(CH₃)₂* + CH₃*; face: (10-10); cover of the other sites: none; site: two bonded surface atoms)", "what_changes": "the crystal", "here": "GaN, at two bonded surface atoms (bare Ga and bare N)"}, {"series": "dissociative adsorption, as the site changes (reaction: Ga(CH₃)₃(g) → Ga(CH₃)₂* + CH₃*; crystal: GaN; face: (10-10); cover of the other sites: none)", "what_changes": "the site", "here": "at two bonded surface atoms (bare Ga and bare N)"}, {"series": "dissociative adsorption, as the site's atoms change (reaction: Ga(CH₃)₃(g) → Ga(CH₃)₂* + CH₃*; crystal: GaN; face: (10-10); cover of the other sites: none; site: two bonded surface atoms)", "what_changes": "the site's atoms", "here": "at two bonded surface atoms (bare Ga and bare N)"}, {"series": "dissociative adsorption, as the strain changes (reaction: Ga(CH₃)₃(g) → Ga(CH₃)₂* + CH₃*; crystal: GaN; face: (10-10); cover of the other sites: none; at two bonded surface atoms (bare Ga and bare N))", "what_changes": "the strain", "here": "none"}, {"series": "dissociative adsorption, as a guest atom changes (reaction: Ga(CH₃)₃(g) → Ga(CH₃)₂* + CH₃*; crystal: GaN; face: (10-10); cover of the other sites: none; at two bonded surface atoms (bare Ga and bare N))", "what_changes": "a guest atom", "here": "none"}], "method": {"slab": "The slab has 6 atomic layers, and was built at the bulk's r²SCAN+rVV10 lattice constants. Its lowest two layers are held, as is the underside's ending of H. The top's reconstruction and cover were chosen, and weren't tested against others. For this record DFT relaxed all but the 48 held atoms of the slab's 112 (Ga₄₈N₄₈H₁₆), in a periodic cell of 12.71 by 10.35 Å at 90° (1.32 nm²) that is 25 Å high.", "dft": "Plane-wave PAW DFT in our DFT code, with a cutoff of 510 eV (around which the plane waves fade out), a 2×2 mesh of k-points shifted from Γ by 0.5 and 0.5 of a step, Gaussian smearing of 0.02 eV and a dipole correction. Each gas is one molecule in a box, at the same cutoff. Structures were converged on r²SCAN+rVV10's own forces, to 0.03 eV/Å unless a doubt says otherwise, by our optimiser, in which a learned potential only chooses the next point. Each energy is then a single point with a search for lower electronic states, magnetic ones included. The values in HSE06-D3(BJ), rev-vdW-DF2, RPBE and ωB97M-V are such single points on r²SCAN+rVV10's structures, and not those methods' own minima or saddles. RPBE has no dispersion term, so can put a state that dispersion binds, as it does a large adsorbed molecule, far too high.", "search": "Paths were searched with the potential PET-MAD (PET-MAD-S 1.6, learned from r²SCAN without spin), with D3(BJ) added. From 2 choices of reacting atoms it relaxed 122 poses with the bonds half made, tried to climb from 18 of them to saddles, and drove the bonds from 10 other starts, and found 9 paths, repeats included. The choices were of these sorts: Ga(CH₃)₂ goes to the Ga atom and CH₃ to the N atom; Ga(CH₃)₂ goes to the N atom and CH₃ to the Ga atom. One of the lowest paths was then tried in DFT. A lower path, or another reaction altogether, may exist. Any barrier between the gas and the path's start wasn't searched for in DFT.", "zero_point_terms": "They are harmonic, from the vibrations of 19 atoms at and around the reacting bonds, with all the others held. Each is for r²SCAN+rVV10's own states, and needn't suit a method whose value is between others."}, "known_errors": ["This sort of step missed our check against measurements. Against 3 measured activation energies of hydrides' and HCl's sticking on Si(001) and Ge(001), with zero-point terms added and the lowest of our mechanisms for each, r²SCAN+rVV10 was off by 0.33 eV on average (98% of their mean size), and too low in each. On the same structures the error was 0.26 eV (77%) in HSE06-D3(BJ), 0.21 eV (62%) in rev-vdW-DF2, 0.19 eV (57%) in RPBE. An apparent activation energy of sticking is only a rough measure of the saddle's energy from the gas.", "In 94 random steps of this kind, a second search with two to four times the tries found a path more than 0.1 eV lower, or one with no barrier, in 6, where barriers averaged 1.0 eV. Six slower ones hadn't ended, and neither search can find a mechanism that wasn't among its routes.", "On our structures, mostly of non-metals, VASP's single points repeated 133 of r²SCAN+rVV10's barriers to 0.008 eV on average (1% of their mean size), and 159 reaction energies to 0.012 eV (1%). A finer k-mesh moved such values by under 0.01 eV on average (under 1%), and by 0.17 eV at most.", "Energies are electronic ones, extrapolated to no smearing, with no zero-point, thermal or entropy terms and no spin–orbit coupling. They hold for this slab and coverage, and the slab's size wasn't varied for this case."], "reacting_bonds": {"site_and_mechanism": "Ga(CH₃)₂ goes to the N atom and CH₃ to the Ga atom", "bonds_to_form": ["Ga113–N6", "C114–Ga2"], "bonds_to_break": ["Ga113–C114"]}, "outcome": "No barrier was found along this path. DFT followed it downhill to the reacted state. It starts 0.46 eV below the reactants apart, with the gas's nearest atom 3.1 Å from one of the surface's. The gas can also stay whole, as the adsorbed complex, and the barrier from that is unknown.", "values": [{"quantity": "barrier from the path's start to its end", "definition": "No saddle was found, in r²SCAN+rVV10. The other methods didn't test that.", "eV": {"r²SCAN+rVV10": 0.0}}, {"quantity": "adsorption energy", "definition": "The energy of the adsorbed complex less that of the reactants apart. It's negative where the gas binds, before it reacts. Only places near the reacting sites were searched.", "eV": {"r²SCAN+rVV10": -1.67, "HSE06-D3(BJ)": -1.79, "rev-vdW-DF2": -1.35, "RPBE": -0.15, "ωB97M-V": -1.75}, "agreement": "The slab's 4 methods with dispersion agree on the sign, and span 0.44 eV, or 26% of r²SCAN+rVV10's value. RPBE, without dispersion, has the same sign as r²SCAN+rVV10.", "zero_point_term_to_add_eV": {"r²SCAN+rVV10": 0.04}}, {"quantity": "reaction energy", "definition": "The energy of the path's end less that of the reactants apart. It's negative where the step releases energy. The product is the minimum in which this path ends, and may not be the lowest.", "eV": {"r²SCAN+rVV10": -2.57, "HSE06-D3(BJ)": -2.71, "rev-vdW-DF2": -2.28, "RPBE": -1.19, "ωB97M-V": -2.65}, "agreement": "The slab's 4 methods with dispersion agree on the sign, and span 0.43 eV, or 17% of r²SCAN+rVV10's value. RPBE, without dispersion, has the same sign as r²SCAN+rVV10.", "zero_point_term_to_add_eV": {"r²SCAN+rVV10": 0.07}}], "states": {"about": "All of these are r²SCAN+rVV10's, unless a key names another method. An atom's number is its place in the cell, and a bonded neighbour is any atom within about 1.3 times the sum of the covalent radii, which at a saddle can be a mere contact. Energies count from the surface before the step, with any arriving gas far away. A slab's gap and edges are those of the whole thin slab at its k-points, surface states and underside included, so they aren't the material's own. Those points omit Γ, so they can overstate even the slab's gap, and serve only to compare states. Where a molecule has no bound empty level, its LUMO is a state of its box. The dipole is the whole cell's, and is positive where its positive end is on top.", "in_order": [{"state": "the surface before the step", "is": "a minimum", "bonded_neighbours_Å": {"Ga2": "N6 1.81, N22 1.90, N23 1.90", "N6": "Ga2 1.81, Ga26 1.88, Ga27 1.88"}, "bader_charges_e": {"Ga2": 1.55, "N6": -1.59}, "gap_eV": {"r²SCAN+rVV10": 2.66, "HSE06-D3(BJ)": 3.49}, "band_edges_from_the_vacuum_eV": {"r²SCAN+rVV10": {"highest_filled": -5.93, "lowest_empty": -3.26}, "HSE06-D3(BJ)": {"highest_filled": -6.32, "lowest_empty": -2.84}}, "dipole_e_Å": 0.14}, {"state": "the arriving gas", "is": "a molecule of GaC₃H₉", "lengths_Å": {"Ga113–C114": 1.96}, "bonded_neighbours_Å": {"Ga113": "C118 1.96, C114 1.96, C122 1.96", "C114": "H116 1.09, H117 1.09, H115 1.09, Ga113 1.96"}, "bader_charges_e": {"Ga113": 1.31, "C114": -0.41}, "homo_lumo_gap_eV": {"r²SCAN+rVV10": 5.45, "HSE06-D3(BJ)": 6.18}}, {"state": "the adsorbed complex", "is": "a minimum off the path, the lowest that was found with the gas whole, which may lie at another site", "energy_eV": -1.67, "lengths_Å": {"Ga113–C114": 1.99, "Ga113–N6": 2.09, "Ga113–Ga26": 3.25}, "bonded_neighbours_Å": {"N6": "Ga2 1.86, Ga27 1.93, Ga26 1.93, Ga113 2.09", "Ga26": "N5 1.88, N6 1.93, N30 1.93, N38 1.98", "Ga113": "C114 1.99, C122 2.02, C118 2.03, N6 2.09", "C114": "H115 1.09, H116 1.10, H117 1.10, Ga113 1.99"}, "bader_charges_e": {"N6": -1.63, "Ga26": 1.69, "Ga113": 1.38, "C114": -0.39, "sum over the atoms from the gas": -0.09}, "gap_eV": {"r²SCAN+rVV10": 2.65, "HSE06-D3(BJ)": 3.49}, "dipole_e_Å": 0.07}, {"state": "the path's start", "is": "no minimum, but the point from which DFT's free relaxation began, as the potential's search placed it", "energy_eV": -0.46, "lengths_Å": {"Ga113–N6": 3.64, "C114–Ga2": 3.57, "Ga113–C114": 1.97}}, {"state": "the path's end", "is": "a minimum", "energy_eV": -2.57, "lengths_Å": {"Ga113–N6": 1.91, "C114–Ga2": 1.97, "Ga113–C114": 3.2}, "bonded_neighbours_Å": {"Ga2": "C114 1.97, N22 1.98, N23 1.98, N6 1.99", "N6": "Ga113 1.91, Ga27 1.93, Ga26 1.93, Ga2 1.99", "Ga113": "N6 1.91, C118 1.95, C122 1.97", "C114": "H117 1.09, H116 1.09, H115 1.10, Ga2 1.97"}, "bader_charges_e": {"Ga2": 1.57, "N6": -1.67, "Ga113": 1.38, "C114": -0.43, "sum over the atoms from the gas": 0.14}, "gap_eV": {"r²SCAN+rVV10": 2.67, "HSE06-D3(BJ)": 3.5}, "dipole_e_Å": 0.36}]}, "structures": {"about": "Positions in Å of the reacting groups and the atoms that hold them, with the vacuum along +z. The slab is periodic in its plane, so two bonded atoms may be printed a cell apart. The minima and saddles are r²SCAN+rVV10's.", "the path's start": "Ga2 4.76 2.71 13.68; N6 4.77 4.51 13.94; N22 3.18 1.90 13.01; N23 6.35 1.90 13.01; Ga26 3.18 5.12 13.11; Ga27 6.35 5.12 13.11; Ga113 4.73 3.78 17.51; C114 4.39 1.87 17.13; H115 4.28 1.42 18.13; H116 3.46 1.66 16.60; H117 5.21 1.33 16.65; C118 3.20 4.90 18.01; H119 2.91 4.61 19.02; H120 3.44 5.96 18.03; H121 2.34 4.73 17.36; C122 6.58 4.33 17.85; H123 7.18 4.33 16.94; H124 6.65 5.32 18.30; H125 7.04 3.62 18.54", "the path's end": "Ga2 4.77 2.55 14.05; N6 4.76 4.54 13.94; N22 3.21 1.93 13.01; N23 6.33 1.93 12.99; Ga26 3.16 5.11 13.03; Ga27 6.36 5.12 13.03; Ga113 4.72 5.18 15.74; C114 4.90 1.99 15.93; H115 5.61 2.62 16.50; H116 3.94 2.03 16.45; H117 5.27 0.96 15.97; C118 3.20 4.85 16.90; H119 3.54 4.42 17.85; H120 2.71 5.80 17.13; H121 2.46 4.19 16.45; C122 6.21 6.35 16.29; H123 7.12 6.05 15.78; H124 6.00 7.41 16.09; H125 6.35 6.27 17.37"}, "run_times": ["relaxations with the learned potential PET-MAD and D3(BJ) (112 atoms): 22 s on 8 vCPUs (Intel Xeon).", "search for the step's paths with the learned potential PET-MAD and D3(BJ) (125 atoms): 2,649 s on 16 vCPUs (Intel Xeon).", "r²SCAN+rVV10 relaxation in our DFT code, with the learned potential PET-MAD choosing the steps, 2 runs (112 to 125 atoms): 55 to 163 s each on 16 vCPUs (AMD EPYC).", "r²SCAN+rVV10 single point in our DFT code, with a search for lower electronic states, 4 runs (112 to 125 atoms): 89 to 192 s each on 16 vCPUs (AMD EPYC).", "r²SCAN+rVV10 relaxation of a molecule in our DFT code, with the learned potential PET-MAD choosing the steps (13 atoms): 19 s on 8 vCPUs (AMD EPYC).", "r²SCAN+rVV10 single point of a molecule in our DFT code, with a search for lower electronic states (13 atoms): 30 s on 8 vCPUs (AMD EPYC).", "r²SCAN+rVV10 search for saddles and their ends in our DFT code, with the learned potential PET-MAD choosing the steps (125 atoms): 595 s on 16 vCPUs (AMD EPYC).", "rev-vdW-DF2 single point of a molecule in our DFT code, with a search for lower electronic states (13 atoms): 15 s on 8 vCPUs (AMD EPYC).", "RPBE single point of a molecule in our DFT code, with a search for lower electronic states (13 atoms): 14 s on 8 vCPUs (AMD EPYC).", "HSE06-D3(BJ) single point of a molecule in our DFT code, with a search for lower electronic states (13 atoms): 25 s on 8 vCPUs (AMD EPYC).", "ωB97M-V single point of a molecule in our DFT code, with a search for lower electronic states (13 atoms): 55 s on 8 vCPUs (AMD EPYC).", "rev-vdW-DF2 single point in our DFT code, with a search for lower electronic states (112 atoms): 70 s on 16 vCPUs (AMD EPYC).", "RPBE single point in our DFT code, with a search for lower electronic states (112 atoms): 53 s on 16 vCPUs (AMD EPYC).", "HSE06-D3(BJ) single point in our DFT code, with a search for lower electronic states (112 atoms): 26 s on one H200.", "ωB97M-V single point in our DFT code, with a search for lower electronic states (112 atoms): 59 s on one H200.", "rev-vdW-DF2 single points on 2 structures in our DFT code, with a search for lower electronic states (125 atoms): 205 s on 16 vCPUs (AMD EPYC).", "RPBE single points on 2 structures in our DFT code, with a search for lower electronic states (125 atoms): 211 s on 16 vCPUs (AMD EPYC).", "HSE06-D3(BJ) single points on 2 structures in our DFT code, with a search for lower electronic states (125 atoms): 54 s on one H200.", "ωB97M-V single points on 2 structures in our DFT code, with a search for lower electronic states (125 atoms): 121 s on one H200.", "r²SCAN+rVV10 force constants by finite differences in our DFT code, 3 runs (112 to 125 atoms): 382 to 2,105 s each on 16 vCPUs (AMD EPYC).", "r²SCAN+rVV10 force constants by finite differences in our DFT code (13 atoms): 217 s on 8 vCPUs (AMD EPYC)."]}